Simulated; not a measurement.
{"material": "amorphous SiO₂/largely crystalline HfO₂ with an oxide layer of Eu, at 3.6×10¹⁴ cations/cm²", "family": "thinner and thicker dipole layers between amorphous silica and largely crystalline hafnia", "design": {"dopant": "Eu", "codopant": null, "share": 50, "cations": 4}, "added_cations_1e14_per_cm2": {"Eu": 3.63}, "method": "Learned potentials made this structure. NEP89 quenched the two films, and PET-MAD relaxed them, and then, with every mass set to 25 u, melted the middle of the stack at 5000 K, held it at 3200 K for 4.5 ps, cooled it to 1400 K in 9 ps and then to 100 K, and relaxed it. r²SCAN in VASP at 420 eV (PAW, Γ point, dipole correction) then relaxed it for up to 12 steps, towards 0.12 eV/Å. Atoms tagged 0 stayed where the potentials put them, and those tagged 2 moved as one body. A threshold shift is the vacuum step of a blank, which is the same stack with a layer of HfO₂, less this stack's. The learned potential is poor for open 4f shells, so it melted Y in place of Eu, and only the DFT relaxation tells the two apart. There Eu is trivalent, with its 4f electrons held in the core, so their levels are left out of the gap. Our DFT code has no PAW file of Eu, Gd or Yb with 4f in the core, so VASP calculated these cells. The undoped ones are our DFT code's. The blank's layer has as many cations as this one. What HSE06 adds to the blank is taken from a blank with eight. No cell was tested for whether bonds still join the silica to the hafnia.", "check_against_measurements": "At this dose the method failed its check. With La, Al and Y, mean shifts from the blank were 0.165 V off, where predicting no shift gives 0.166, though the three came out in the measured order. From the stack with no layer, which wasn't the check's zero, they were 0.05 V off. The measured values were interpolated or scaled from other doses, and the other elements and quantities are unchecked at this one. No measured shift was compared for Eu.", "limits": "There is no silicon channel, gate metal or fixed charge, and the layer was put at the interface by hand. The potentials have no explicit long-range electrostatics. PET-MAD's energies favour large dipoles more than r²SCAN's do, so it probably exaggerates differences between layers. The slab's free faces can set its gap. The melt's height is fixed by an assumed volume for each oxide, which the added thickness mostly repeats.", "note": "This is one small glass. Its step scatters from glass to glass by 0.6 to 1.2 V, depending on the layer, so only the mean of many is a prediction. A state's shares are of its weight inside VASP's PAW spheres, and another division would give other shares.", "zero_of_the_shifts": "The blank only adds HfO₂ to HfO₂, which should shift nothing, yet its vacuum step lies 0.21 ± 0.05 V from that of the stack with no layer, for an unknown cause. So the zero of these shifts is unsure by about that much, and those from the blank were mostly more negative than the measured ones.", "threshold_shift_of_all_cells_V": {"mean": -0.26, "standard_error": 0.078, "cells": 127, "mean_from_the_stack_with_no_layer": -0.049}, "r2SCAN": {"vacuum_step_hafnia_less_silica_eV": -1.189, "slab_gap_eV": 4.223, "highest_filled_state_shares": {"Si": 0.0, "O": 0.74, "Hf": 0.01, "Eu": 0.25}, "lowest_empty_state_shares": {"Si": 0.0, "O": 0.15, "Hf": 0.84, "Eu": 0.01}, "threshold_shift_V": 0.178, "largest_force_left_eV_per_angstrom": 0.511, "dopants": {"Eu": {"effective_coordination_number": 5.25, "oxygen_bond_angstrom": 2.315, "share_of_its_oxygens_on_Si": 0.37, "share_of_its_oxygens_on_Hf": 0.68}}, "Si_O_Si_bridges": 46, "oxygens_on_one_Si": 4, "O_O_bonds": 0}, "structure_from_the_learned_potentials": {"cell_angstrom": [10.5, 10.5, 28.0], "elements": "Si O Si Si Si O O O O Si O O Si O O O O O Si O O Si O O Si Si O Si O Si O O O O Si O O Si O Si O O O Si Si O Si Si Si O Si O O O Si O O O O O O O O Si O O O O O Si O O Hf O Hf O O O O O O Hf O O O Hf Hf O Hf O O Hf Hf Hf O O Hf O Hf O O Hf Hf Hf O Hf O O O Hf O O Hf Hf Hf O O O O O O Hf O O Hf O O O O O O O O O O Hf O O Hf Hf O O O O O Eu O O Eu O O Eu Eu O", "tags": "0000100111000100000111001101100111011011100001101100001110011011110010002212121222122121222221112111211221222211221221211221112222211111121111111111111111", "positions_angstrom": [[8.664, 9.329, 6.38], [10.185, 8.838, 6.319], [7.684, 6.596, 6.233], [7.259, 2.282, 8.659], [7.723, 8.476, 11.706], [2.057, 10.131, 6.301], [5.978, 1.662, 7.865], [2.618, 5.37, 11.165], [4.384, 6.344, 12.774], [2.815, 2.383, 9.23], [9.453, 3.037, 5.386], [3.985, 9.291, 7.776], [4.941, 5.082, 6.406], [9.977, 10.318, 9.76], [10.035, 4.465, 7.635], [1.264, 8.725, 8.365], [8.048, 9.364, 7.9], [1.68, 3.224, 8.432], [7.469, 8.053, 8.7], [3.545, 9.11, 12.429], [3.785, 7.393, 10.036], [2.062, 9.772, 12.286], [6.226, 5.941, 5.89], [8.746, 0.332, 5.77], [5.297, 4.343, 9.304], [3.982, 6.225, 11.195], [8.416, 2.32, 7.544], [8.957, 0.637, 10.735], [4.204, 3.176, 9.375], [5.539, 1.998, 6.319], [4.389, 0.881, 6.049], [0.399, 6.072, 12.445], [0.12, 7.883, 10.568], [7.81, 1.374, 9.851], [3.386, 0.126, 7.09], [2.401, 2.012, 10.729], [0.398, 4.829, 10.088], [2.026, 5.938, 6.254], [7.961, 10.074, 11.599], [5.034, 9.53, 11.909], [6.79, 3.736, 9.195], [6.88, 1.986, 5.397], [7.811, 8.13, 5.632], [4.512, 8.522, 9.077], [0.859, 4.606, 8.549], [9.454, 1.496, 11.953], [2.298, 2.299, 12.332], [1.22, 8.806, 6.743], [1.116, 4.903, 11.551], [5.189, 5.226, 10.67], [9.922, 4.499, 6.006], [8.8, 5.603, 5.611], [1.813, 5.718, 7.854], [5.887, 7.891, 8.559], [10.476, 7.606, 12.162], [1.164, 3.515, 12.391], [6.183, 8.334, 12.23], [4.932, 5.23, 8.01], [3.539, 5.602, 5.788], [1.849, 9.816, 10.678], [1.956, 0.768, 12.933], [0.9, 5.006, 5.49], [4.951, 9.654, 10.276], [0.662, 9.199, 9.784], [7.89, 7.886, 10.224], [8.905, 7.814, 12.608], [4.967, 3.49, 6.095], [1.839, 7.519, 6.0], [0.95, 8.714, 12.91], [8.409, 1.913, 5.972], [7.998, 6.759, 7.848], [3.024, 1.074, 8.334], [6.158, 5.292, 21.088], [7.269, 3.542, 20.798], [4.387, 0.106, 18.556], [9.991, 0.04, 20.6], [8.316, 0.08, 16.908], [7.6, 1.793, 22.612], [0.63, 3.575, 16.957], [4.791, 1.789, 22.564], [9.99, 3.535, 20.596], [3.493, 0.039, 22.187], [8.273, 3.471, 16.747], [2.021, 0.038, 20.795], [7.271, 0.044, 20.798], [4.974, 0.046, 15.107], [0.906, 1.789, 21.077], [6.156, 5.307, 15.044], [0.908, 8.789, 21.079], [2.349, 8.79, 22.609], [2.348, 1.792, 22.603], [8.745, 3.539, 22.185], [0.908, 5.288, 21.078], [9.674, 3.61, 18.344], [8.686, 5.538, 18.07], [3.452, 8.793, 18.35], [6.158, 8.793, 21.086], [3.489, 6.628, 16.634], [10.037, 7.069, 18.488], [6.152, 7.073, 17.011], [4.742, 0.042, 20.604], [4.597, 7.013, 18.439], [2.005, 5.264, 17.348], [8.745, 0.042, 22.186], [7.602, 5.29, 22.614], [1.894, 1.882, 17.318], [10.043, 1.79, 22.556], [4.792, 5.291, 22.562], [2.02, 7.039, 20.796], [6.155, 1.792, 21.087], [5.867, 1.777, 18.944], [8.661, 1.837, 18.633], [3.494, 7.038, 22.188], [3.491, 3.539, 22.187], [9.83, 0.038, 18.374], [9.988, 7.038, 20.596], [4.792, 8.789, 22.559], [3.102, 3.569, 16.963], [2.348, 5.289, 22.608], [3.346, 5.348, 18.844], [0.633, 1.788, 18.927], [8.748, 7.04, 22.187], [7.602, 8.796, 22.613], [6.832, 3.179, 12.525], [4.466, 3.527, 18.534], [5.89, 5.243, 18.834], [4.74, 7.04, 20.603], [10.043, 5.287, 22.553], [4.74, 3.54, 20.604], [2.021, 3.541, 20.791], [10.044, 8.785, 22.555], [0.719, 0.182, 16.903], [0.806, 6.943, 16.906], [5.924, 8.815, 18.943], [3.268, 1.798, 18.849], [7.029, 8.966, 17.18], [0.649, 5.258, 18.954], [7.27, 7.043, 20.803], [7.14, 1.796, 17.179], [6.921, 5.04, 16.916], [5.457, 0.216, 12.956], [8.704, 8.525, 18.195], [5.753, 3.414, 17.016], [0.616, 8.843, 18.948], [5.747, 0.07, 17.087], [5.264, 4.181, 13.267], [3.372, 0.581, 16.582], [6.524, 1.483, 15.15], [2.105, 8.856, 16.643], [6.315, 9.001, 15.2], [3.605, 2.816, 13.087], [4.985, 7.224, 14.862], [7.525, 1.421, 13.164], [3.651, 8.974, 15.094]]}, "structure_after_r2SCAN": {"cell_angstrom": [10.5, 10.5, 28.0], "elements": "Si O Si Si Si O O O O Si O O Si O O O O O Si O O Si O O Si Si O Si O Si O O O O Si O O Si O Si O O O Si Si O Si Si Si O Si O O O Si O O O O O O O O Si O O O O O Si O O Hf O Hf O O O O O O Hf O O O Hf Hf O Hf O O Hf Hf Hf O O Hf O Hf O O Hf Hf Hf O Hf O O O Hf O O Hf Hf Hf O O O O O O Hf O O Hf O O O O O O O O O O Hf O O Hf Hf O O O O O Eu O O Eu O O Eu Eu O", "tags": "0000100111000100000111001101100111011011100001101100001110011011110010002212121222122121222221112111211221222211221221211221112222211111121111111111111111", "positions_angstrom": [[8.664, 9.329, 6.38], [10.185, 8.838, 6.319], [7.684, 6.596, 6.233], [7.259, 2.282, 8.659], [7.821, 8.62, 11.702], [2.057, 10.131, 6.301], [5.978, 1.662, 7.865], [2.56, 5.37, 11.028], [4.145, 6.553, 12.628], [2.842, 2.401, 9.212], [9.453, 3.037, 5.386], [3.985, 9.291, 7.776], [4.941, 5.082, 6.406], [10.068, 10.439, 9.672], [10.035, 4.465, 7.635], [1.264, 8.725, 8.365], [8.048, 9.364, 7.9], [1.68, 3.224, 8.432], [7.469, 8.053, 8.7], [3.701, 9.261, 12.254], [3.686, 7.461, 9.968], [2.145, 9.823, 12.272], [6.226, 5.941, 5.89], [8.746, 0.332, 5.77], [5.315, 4.364, 9.309], [3.887, 6.268, 11.076], [8.416, 2.32, 7.544], [9.068, 0.761, 10.663], [4.233, 3.182, 9.337], [5.539, 1.998, 6.319], [4.389, 0.881, 6.049], [0.425, 6.118, 12.419], [0.136, 8.004, 10.61], [7.774, 1.345, 9.848], [3.386, 0.126, 7.09], [2.491, 2.09, 10.748], [0.344, 4.808, 10.078], [2.026, 5.938, 6.254], [8.223, 10.175, 11.618], [5.14, 9.818, 11.688], [6.801, 3.74, 9.195], [6.88, 1.986, 5.397], [7.811, 8.13, 5.632], [4.512, 8.522, 9.077], [0.859, 4.606, 8.549], [9.519, 1.789, 11.76], [2.31, 2.329, 12.333], [1.22, 8.806, 6.743], [1.091, 4.93, 11.512], [5.123, 5.32, 10.602], [9.922, 4.499, 6.006], [8.8, 5.603, 5.611], [1.813, 5.718, 7.854], [5.887, 7.891, 8.559], [10.534, 7.672, 12.191], [1.267, 3.596, 12.431], [6.252, 8.642, 12.185], [4.932, 5.23, 8.01], [3.539, 5.602, 5.788], [1.885, 9.868, 10.672], [1.863, 0.814, 12.859], [0.9, 5.006, 5.49], [5.016, 9.746, 10.094], [0.701, 9.272, 9.766], [7.9, 7.978, 10.233], [8.967, 7.915, 12.629], [4.967, 3.49, 6.095], [1.839, 7.519, 6.0], [1.093, 8.721, 12.955], [8.409, 1.913, 5.972], [7.998, 6.759, 7.848], [3.024, 1.074, 8.334], [5.69, 6.288, 20.44], [6.801, 4.538, 20.15], [3.907, 1.077, 17.929], [9.523, 1.035, 19.952], [7.844, 1.092, 16.285], [7.132, 2.788, 21.964], [0.194, 4.551, 16.351], [4.323, 2.785, 21.916], [9.522, 4.53, 19.948], [3.025, 1.035, 21.539], [7.849, 4.421, 16.261], [1.553, 1.034, 20.147], [6.803, 1.04, 20.151], [4.472, 1.04, 14.531], [0.438, 2.785, 20.429], [6.207, 6.294, 14.535], [0.44, 9.785, 20.432], [1.881, 9.786, 21.962], [1.88, 2.788, 21.955], [8.278, 4.535, 21.537], [0.44, 6.284, 20.43], [9.276, 4.542, 17.766], [8.293, 6.501, 17.56], [3.008, 9.762, 17.722], [5.69, 9.789, 20.438], [3.054, 7.558, 16.04], [9.617, 8.049, 17.858], [5.704, 8.036, 16.485], [4.274, 1.038, 19.956], [4.118, 7.992, 17.83], [1.56, 6.223, 16.715], [8.277, 1.037, 21.539], [7.134, 6.286, 21.966], [1.449, 2.872, 16.694], [9.575, 2.786, 21.909], [4.324, 6.286, 21.915], [1.552, 8.035, 20.148], [5.687, 2.788, 20.44], [5.401, 2.791, 18.316], [8.215, 2.77, 18.064], [3.026, 8.034, 21.54], [3.023, 4.535, 21.539], [9.373, 1.016, 17.729], [9.52, 8.034, 19.948], [4.324, 9.785, 21.912], [2.671, 4.539, 16.311], [1.881, 6.285, 21.961], [2.896, 6.302, 18.212], [0.176, 2.796, 18.296], [8.28, 8.035, 21.54], [7.134, 9.791, 21.966], [6.82, 3.688, 12.244], [4.016, 4.516, 17.888], [5.428, 6.21, 18.261], [4.272, 8.035, 19.956], [9.576, 6.283, 21.905], [4.272, 4.535, 19.957], [1.553, 4.537, 20.144], [9.576, 9.78, 21.908], [0.222, 1.216, 16.265], [0.345, 7.865, 16.27], [5.461, 9.827, 18.329], [2.817, 2.798, 18.215], [6.562, 9.954, 16.572], [0.233, 6.24, 18.329], [6.802, 8.039, 20.156], [6.686, 2.777, 16.644], [6.591, 6.05, 16.474], [5.402, 0.716, 12.415], [8.307, 9.485, 17.446], [5.319, 4.441, 16.348], [0.168, 9.832, 18.299], [5.274, 1.068, 16.482], [5.318, 4.5, 13.429], [2.888, 1.534, 16.005], [6.07, 2.482, 14.609], [1.605, 9.82, 15.99], [5.959, 9.978, 14.662], [3.609, 2.661, 13.272], [4.663, 8.027, 14.32], [7.431, 1.845, 12.874], [3.306, 9.908, 14.587]]}, "run_times": ["melt and quench of 2 cells with the learned potential PET-MAD, 64 runs (154 atoms): 1,886 to 5,614 s each on 4 vCPUs (AMD EPYC, Intel Xeon).", "r²SCAN relaxation in VASP, 127 runs (154 atoms): 874 to 3,984 s each on 16 vCPUs (AMD EPYC, Intel Xeon).", "HSE06 single point in VASP, 4 runs (154 atoms): 1,485 to 1,872 s each on 16 vCPUs (AMD EPYC, Intel Xeon)."]}